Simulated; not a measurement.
{"material": "amorphous SiO₂/largely crystalline HfO₂ with an oxide layer of 75% Ba and 25% Cs", "family": "dipole layers between amorphous silica and largely crystalline hafnia", "design": {"dopant": "Ba", "codopant": "Cs", "share": 25}, "added_cations_1e14_per_cm2": {"Ba": 5.44, "Cs": 1.81}, "method": "Learned potentials made this structure. NEP89 quenched the two films, and PET-MAD relaxed them, and then, with every mass set to 25 u, melted the middle of the stack at 5000 K, held it at 3200 K for 4.5 ps, cooled it to 1400 K in 9 ps and then to 100 K, and relaxed it. r²SCAN at 500 eV (PAW, Γ point, dipole correction) then relaxed it for up to 12 steps, towards 0.12 eV/Å. Atoms tagged 0 stayed where the potentials put them, and those tagged 2 moved as one body. The undoped stacks' and crystalline oxides' values were calculated beforehand in the DFT code, with the same PAW files. A threshold shift is the vacuum step of a blank, which is the same stack with a layer of HfO₂, less this stack's.", "check_against_measurements": "This method missed its check: for six elements, differences between mean shifts were 0.32 V off, where 0.25 was allowed and predicting no change gives 0.44. That supports a large change's direction, and not its size. The other quantities are unchecked. No measured shift was compared for Ba. No measured shift was compared for Cs.", "limits": "There is no silicon channel, gate metal or fixed charge, and the layer was put at the interface by hand. The potentials have no explicit long-range electrostatics. PET-MAD's energies favour large dipoles more than r²SCAN's do, so it probably exaggerates differences between layers. The slab's free faces can set its gap. The melt's height is fixed by an assumed volume for each oxide, which the added thickness mostly repeats.", "note": "This is one small glass. Its step scatters from glass to glass by 0.6 to 1.2 V, depending on the layer, so only the mean of many is a prediction. A state's shares are as the DFT code divides it among the atoms, and another division would give other shares.", "zero_of_the_shifts": "The blank only adds HfO₂ to HfO₂, which should shift nothing, yet its vacuum step lies 0.26 ± 0.05 V from that of the stack with no layer, for an unknown cause. So the zero of these shifts is unsure by about that much, and those from the blank were mostly more negative than the measured ones.", "threshold_shift_of_all_cells_V": {"mean": -1.542, "standard_error": 0.089, "cells": 127, "mean_from_the_stack_with_no_layer": -1.273}, "r2SCAN": {"vacuum_step_hafnia_less_silica_eV": 0.069, "slab_gap_eV": 3.726, "highest_filled_state_shares": {"Si": 0.0, "O": 0.92, "Hf": 0.04, "Cs": 0.02, "Ba": 0.01}, "lowest_empty_state_shares": {"Si": 0.31, "O": 0.65, "Hf": 0.0, "Cs": 0.0, "Ba": 0.04}, "threshold_shift_V": -2.091, "largest_force_left_eV_per_angstrom": 0.316, "dopants": {"Ba": {"effective_coordination_number": 4.99, "oxygen_bond_angstrom": 2.674, "share_of_its_oxygens_on_Si": 0.48, "share_of_its_oxygens_on_Hf": 0.69}, "Cs": {"effective_coordination_number": 5.55, "oxygen_bond_angstrom": 3.06, "share_of_its_oxygens_on_Si": 0.5, "share_of_its_oxygens_on_Hf": 0.5}}, "Si_O_Si_bridges": 43, "oxygens_on_one_Si": 10, "O_O_bonds": 0}, "structure_from_the_learned_potentials": {"cell_angstrom": [10.5, 10.5, 30.0], "elements": "Si O Si O Si O Si Si O O O Si O Si O O O Si O O O O Si O Si O O O O Si O O O O O O Si Si Si Si Si O O O O O Si O O O O O O O O O Si O O O Si Si O O O Si O Si O O Si Si O O Hf Hf O O Hf O Hf O O O O Hf Hf O Hf O Hf O O Hf O O O O O Hf O Hf O O O O Hf O O O O Hf O O Hf O O Hf Hf O O Hf O Hf Hf O Hf O O O Hf O O O Hf O O O O O O Hf Hf O Cs Ba O O O O O O Cs Ba Ba Ba Ba Ba O", "tags": "010100001111110111111101100110010010111010000111100000100001010011010010121221122121122112221112211121211111221211112211122212121221221222121222111111111111111", "positions_angstrom": [[3.743, 9.258, 7.378], [5.356, 4.163, 10.702], [0.996, 9.025, 6.536], [3.925, 1.892, 11.062], [5.669, 6.847, 7.544], [3.729, 0.395, 7.591], [1.188, 6.043, 6.217], [9.689, 3.949, 5.985], [7.315, 9.338, 12.538], [1.83, 8.358, 12.701], [9.669, 4.183, 12.741], [8.745, 1.345, 9.49], [0.996, 7.614, 10.322], [1.535, 4.107, 10.915], [6.398, 7.084, 8.969], [8.726, 6.209, 19.082], [3.368, 2.823, 13.485], [8.376, 5.05, 18.0], [0.296, 4.559, 9.992], [8.487, 0.1, 10.462], [8.185, 8.165, 10.408], [1.449, 2.612, 11.537], [3.985, 4.706, 6.338], [8.984, 1.725, 13.205], [2.767, 1.983, 12.312], [5.349, 4.508, 5.412], [6.988, 3.467, 7.246], [8.976, 2.583, 10.514], [4.227, 9.303, 12.061], [10.188, 5.199, 8.651], [9.614, 4.097, 7.612], [10.038, 9.241, 11.971], [8.946, 6.193, 8.935], [3.477, 3.138, 6.576], [1.574, 5.105, 12.233], [4.702, 2.614, 8.658], [6.381, 4.733, 11.839], [0.184, 5.385, 13.112], [4.232, 3.202, 10.111], [4.295, 1.884, 7.274], [8.785, 2.879, 12.169], [2.595, 9.152, 6.228], [4.532, 5.652, 7.588], [8.241, 4.316, 5.28], [0.747, 9.041, 8.147], [2.888, 4.124, 10.013], [0.498, 7.96, 11.864], [10.098, 6.754, 12.442], [0.452, 5.67, 14.664], [8.18, 1.117, 6.242], [0.695, 7.567, 5.869], [9.844, 1.242, 8.251], [0.072, 10.287, 6.048], [0.232, 5.026, 5.399], [2.037, 9.918, 10.549], [2.716, 5.594, 5.813], [6.854, 4.629, 6.094], [5.634, 1.477, 6.461], [7.288, 1.22, 8.652], [7.239, 3.425, 12.284], [9.772, 1.103, 6.6], [8.506, 9.353, 11.511], [5.046, 8.304, 7.041], [3.22, 8.6, 8.771], [7.41, 5.71, 11.019], [7.751, 6.737, 9.853], [6.85, 6.189, 6.604], [1.707, 8.786, 9.438], [0.929, 5.877, 7.828], [10.278, 2.436, 5.801], [2.688, 9.616, 12.067], [7.044, 1.832, 7.156], [1.249, 3.05, 16.443], [3.111, 2.981, 22.707], [3.912, 9.946, 20.219], [1.862, 6.473, 24.294], [5.965, 4.728, 24.718], [3.987, 9.331, 18.258], [0.361, 9.573, 19.759], [0.716, 4.724, 24.72], [1.863, 2.975, 24.294], [7.759, 2.039, 19.938], [8.36, 2.975, 22.708], [2.035, 10.488, 20.009], [1.833, 5.141, 20.192], [9.774, 8.223, 23.19], [7.112, 2.976, 24.294], [4.409, 6.513, 18.982], [3.051, 3.098, 20.579], [0.718, 8.224, 24.714], [4.525, 8.227, 23.189], [5.639, 9.977, 22.904], [8.436, 9.58, 19.304], [4.939, 4.85, 17.515], [1.201, 2.781, 19.632], [0.717, 1.226, 24.717], [8.359, 6.478, 22.707], [0.527, 5.659, 17.991], [1.943, 7.813, 16.284], [3.591, 7.555, 17.392], [3.158, 4.729, 24.666], [0.109, 6.449, 19.908], [0.388, 6.472, 22.904], [4.135, 1.431, 20.94], [4.416, 8.187, 21.117], [2.991, 5.409, 17.05], [7.76, 0.253, 20.71], [9.904, 8.12, 21.027], [0.39, 2.976, 22.903], [3.109, 9.975, 22.706], [9.829, 0.954, 21.003], [9.775, 4.724, 23.191], [3.745, 3.452, 18.681], [9.803, 4.692, 21.009], [9.676, 2.892, 20.148], [5.097, 6.778, 16.349], [8.409, 1.229, 24.665], [1.861, 9.974, 24.291], [0.137, 6.956, 16.466], [5.244, 3.541, 16.183], [9.272, 8.323, 15.889], [9.775, 1.226, 23.19], [5.967, 1.226, 24.719], [7.111, 6.476, 24.293], [9.027, 9.724, 17.361], [3.159, 8.226, 24.664], [3.245, 6.478, 20.611], [3.159, 1.227, 24.659], [7.894, 0.614, 16.597], [8.406, 4.727, 24.662], [4.525, 4.727, 23.19], [4.276, 4.687, 21.115], [8.41, 8.226, 24.666], [8.359, 9.977, 22.708], [1.743, 4.052, 17.952], [5.638, 2.976, 22.905], [3.11, 6.476, 22.707], [5.968, 8.228, 24.716], [8.706, 5.547, 16.482], [0.386, 9.975, 22.904], [0.04, 0.214, 18.018], [4.527, 1.226, 23.188], [7.113, 9.976, 24.295], [5.638, 6.478, 22.902], [6.042, 1.193, 13.948], [9.426, 2.809, 15.6], [6.795, 4.761, 18.315], [2.374, 0.498, 12.855], [5.769, 5.501, 13.079], [9.21, 3.648, 18.31], [5.972, 10.276, 20.061], [10.418, 8.11, 18.299], [2.33, 0.446, 16.058], [5.666, 9.83, 10.291], [7.195, 7.155, 14.566], [3.464, 5.082, 14.396], [6.88, 7.131, 20.412], [6.082, 1.692, 18.022], [1.804, 7.76, 19.992]]}, "structure_after_r2SCAN": {"cell_angstrom": [10.5, 10.5, 30.0], "elements": "Si O Si O Si O Si Si O O O Si O Si O O O Si O O O O Si O Si O O O O Si O O O O O O Si Si Si Si Si O O O O O Si O O O O O O O O O Si O O O Si Si O O O Si O Si O O Si Si O O Hf Hf O O Hf O Hf O O O O Hf Hf O Hf O Hf O O Hf O O O O O Hf O Hf O O O O Hf O O O O Hf O O Hf O O Hf Hf O O Hf O Hf Hf O Hf O O O Hf O O O Hf O O O O O O Hf Hf O Cs Ba O O O O O O Cs Ba Ba Ba Ba Ba O", "tags": "010100001111110111111101100110010010111010000111100000100001010011010010121221122121122112221112211121211111221211112211122212121221221222121222111111111111111", "positions_angstrom": [[3.743, 9.258, 7.378], [5.271, 4.041, 10.755], [0.996, 9.025, 6.536], [3.861, 1.752, 10.99], [5.669, 6.847, 7.544], [3.729, 0.395, 7.591], [1.188, 6.043, 6.217], [9.689, 3.949, 5.985], [7.196, 9.681, 12.294], [1.765, 8.321, 12.724], [9.666, 4.048, 12.661], [8.754, 1.25, 9.461], [0.94, 7.605, 10.334], [1.502, 3.977, 10.835], [6.398, 7.084, 8.969], [9.226, 5.632, 18.935], [3.372, 2.886, 13.321], [8.739, 4.479, 17.892], [0.255, 4.466, 9.949], [8.713, -0.164, 10.182], [8.111, 7.959, 10.645], [1.401, 2.487, 11.465], [3.985, 4.706, 6.338], [9.014, 1.537, 13.128], [2.741, 1.925, 12.27], [5.349, 4.508, 5.412], [6.988, 3.467, 7.246], [8.938, 2.434, 10.526], [4.157, 9.175, 12.041], [10.188, 5.199, 8.651], [9.614, 4.097, 7.612], [9.937, 9.129, 12.102], [8.946, 6.193, 8.935], [3.477, 3.138, 6.576], [1.589, 4.997, 12.108], [4.702, 2.614, 8.658], [6.38, 4.581, 11.804], [0.228, 5.204, 13.026], [4.179, 3.1, 10.11], [4.295, 1.884, 7.274], [8.767, 2.737, 12.165], [2.595, 9.152, 6.228], [4.532, 5.652, 7.588], [8.241, 4.316, 5.28], [0.747, 9.041, 8.147], [2.835, 3.996, 9.918], [0.436, 7.887, 11.902], [10.124, 6.612, 12.459], [0.626, 5.372, 14.552], [8.18, 1.117, 6.242], [0.695, 7.567, 5.869], [9.844, 1.242, 8.251], [0.072, 10.287, 6.048], [0.232, 5.026, 5.399], [1.978, 9.892, 10.567], [2.716, 5.594, 5.813], [6.854, 4.629, 6.094], [5.634, 1.477, 6.461], [7.288, 1.22, 8.652], [7.223, 3.276, 12.282], [9.772, 1.103, 6.6], [8.48, 9.345, 11.46], [5.046, 8.304, 7.041], [3.22, 8.6, 8.771], [7.384, 5.454, 10.864], [7.718, 6.637, 9.871], [6.85, 6.189, 6.604], [1.689, 8.762, 9.451], [0.929, 5.877, 7.828], [10.278, 2.436, 5.801], [2.64, 9.558, 12.076], [7.044, 1.832, 7.156], [1.536, 2.426, 16.218], [3.596, 2.332, 22.485], [4.287, 9.308, 20.04], [2.347, 5.824, 24.071], [6.45, 4.079, 24.495], [4.369, 8.77, 18.061], [0.571, 9.154, 19.591], [1.201, 4.075, 24.497], [2.348, 2.326, 24.071], [8.106, 1.403, 19.823], [8.845, 2.326, 22.485], [2.378, 9.719, 19.738], [2.276, 4.459, 20.146], [10.259, 7.574, 22.967], [7.597, 2.327, 24.072], [4.993, 5.862, 18.821], [3.406, 2.497, 20.358], [1.203, 7.575, 24.491], [5.01, 7.578, 22.967], [6.124, 9.328, 22.681], [8.746, 8.902, 19.252], [5.352, 4.357, 17.272], [1.546, 2.155, 19.402], [1.203, 0.577, 24.494], [8.844, 5.83, 22.484], [0.9, 5.008, 17.788], [2.268, 7.16, 16.134], [3.778, 6.966, 17.453], [3.644, 4.08, 24.443], [0.634, 5.813, 19.689], [0.873, 5.823, 22.681], [4.468, 0.789, 20.688], [4.818, 7.539, 20.904], [3.364, 4.759, 16.878], [8.036, -0.364, 20.599], [10.618, 7.499, 20.805], [0.875, 2.327, 22.681], [3.594, 9.326, 22.483], [10.217, 0.303, 20.777], [10.26, 4.075, 22.968], [4.093, 2.811, 18.456], [10.242, 4.057, 20.789], [10.029, 2.275, 19.949], [5.373, 6.21, 16.246], [8.894, 0.58, 24.443], [2.346, 9.325, 24.068], [0.399, 6.446, 16.411], [5.949, 3.042, 16.04], [9.493, 7.795, 15.811], [10.26, 0.577, 22.967], [6.452, 0.577, 24.496], [7.596, 5.827, 24.07], [9.187, 9.156, 17.264], [3.645, 7.577, 24.442], [3.799, 5.751, 20.397], [3.644, 0.578, 24.436], [8.024, -0.017, 16.51], [8.891, 4.078, 24.44], [5.01, 4.078, 22.968], [4.778, 3.993, 20.883], [8.895, 7.577, 24.443], [8.844, 9.328, 22.486], [2.113, 3.394, 17.704], [6.124, 2.327, 22.682], [3.595, 5.827, 22.484], [6.453, 7.58, 24.494], [9.019, 4.99, 16.375], [0.871, 9.326, 22.681], [0.159, -0.233, 17.839], [5.012, 0.577, 22.965], [7.598, 9.327, 24.072], [6.124, 5.829, 22.68], [5.921, 1.046, 14.01], [9.632, 2.103, 15.562], [7.168, 4.301, 18.271], [2.381, 0.454, 12.873], [5.822, 5.412, 13.016], [9.504, 3.039, 18.159], [6.314, 9.679, 19.864], [10.815, 7.612, 18.152], [2.52, -0.246, 16.013], [5.617, 9.83, 10.317], [7.447, 6.465, 14.727], [3.488, 5.197, 14.257], [7.282, 6.419, 20.187], [6.314, 1.201, 17.998], [2.548, 6.812, 19.229]]}, "run_times": ["melt and quench of 2 cells with the learned potential PET-MAD, 64 runs (159 atoms): 1,975 to 6,452 s each on 4 vCPUs (AMD EPYC, Intel Xeon).", "r²SCAN relaxation, 127 runs (159 atoms): 155 to 1,009 s each on 16 vCPUs (AMD EPYC, Intel Xeon).", "HSE06 single point, 4 runs (159 atoms): 439 to 896 s each on 16 vCPUs (AMD EPYC, Intel Xeon).", "r²SCAN relaxation (159 atoms): 468 s on 16 vCPUs (AMD EPYC)."]}